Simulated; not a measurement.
{"formula": "CaMg2Ga2N4", "space_group": "Cm", "property": "phonon spectrum", "method": {"name": "harmonic phonons by finite displacements in r²SCAN", "program": "The DFT code for the forces and phonopy 4.13 for the interpolation, with our own scripts for the force constants and sums", "known_error": "In our tests of r²SCAN on insulators without moments, the highest optical frequency at Γ, without any longitudinal shift, was typically 1.3% from the measured one (91 crystals) and the entropy at 298 K 1.2% (62), with nine in ten within about 6 and 4%, but one soft polar mode was 30% too low."}, "notes": ["The force constants are from frozen waves at 6 distinct wavevectors, on a superlattice that is at least 6 Å across.", "The LO–TO splitting is from Born charges and ε∞ found by perturbation theory with r²SCAN.", "The optical frequencies at Γ are without the shift of the longitudinal modes.", "On a superlattice under 10 Å across the displacements may be off by 5% or more, since it has few of the long waves on which they rest.", "The sums over the modes are given whether or not the crystal survives to each temperature, and leave out anharmonicity and thermal expansion.", "An instability between the calculated wavevectors could be missed, as could a weak one to a uniform strain.", "The Debye temperature is that of a Debye spectrum with the same mean frequency, and can lie far from the usual one, which rests on the sound waves.", "The dispersion's lines are in the reciprocal axes of the conventional cell, and run from Γ up to the wave that doubles the primitive cell. A point with * is interpolated, which is least sure for the lowest branches, and can make a real mode imaginary. At ζ = 0 the longitudinal modes have their shift for that direction. On a superlattice under 10 Å across, a low mode with * can be off by half or more, as one was in our test of HfVGe.", "Wavevectors q are in the reciprocal axes of the conventional cell.", "The remaining notes are on the crystal's structure and ground state.", "The gap in r²SCAN is typically 20 to 30% too narrow, by our tests."], "structure": {"cell": {"a": 11.35, "b": 3.291, "c": 8.157, "beta": 132.48}, "sites": [["Ca", "2a", 0, 0, 0], ["Mg", "2a", 0.2049, 0, 0.8536], ["Mg", "2a", 0.6699, 0, 0.4882], ["Ga", "2a", 0.4126, 0, 0.6173], ["Ga", "2a", 0.8525, 0, 0.2175], ["N", "2a", 0.2808, 0, 0.6911], ["N", "2a", 0.4386, 0, 0.1908], ["N", "2a", 0.6272, 0, 0.9137], ["N", "2a", 0.8484, 0, 0.4473]], "relaxed_in": "r²SCAN", "starting_structure": "a calculated one, made by putting other elements into a structure from the Materials Project or the Crystallography Open Database and relaxing it with the learned potential PET-OMat"}, "values": {"has_imaginary_modes": false, "highest_frequency_cm-1": 768, "optical_frequencies_at_gamma_cm-1": [111, 121, 163, 176, 194, 228, 240, 247, 250, 307, 321, 327, 358, 462, 471, 483, 499, 502, 520, 568, 577, 645, 668, 750], "highest_longitudinal_frequency_at_gamma_cm-1": 760, "frequencies_at_zone_boundary_cm-1": {"q = (0, 0, 1/2)": [79, 108, 110, 126, 137, 146, 186, 196, 237, 240, 252, 259, 276, 311, 350, 389, 423, 462, 496, 497, 520, 540, 567, 617, 665, 741, 749], "q = (1, 0, 1/2)": [87, 103, 109, 121, 136, 153, 172, 215, 223, 228, 238, 261, 267, 316, 358, 376, 461, 469, 498, 498, 520, 521, 569, 603, 646, 723, 768], "q = (1, 0, 0)": [93, 102, 120, 124, 127, 163, 181, 199, 220, 255, 263, 269, 276, 330, 347, 356, 411, 462, 482, 497, 520, 551, 568, 580, 678, 718, 767], "q = (1/2, 1/2, 1/2)": [133, 158, 164, 166, 185, 200, 207, 229, 241, 262, 292, 325, 338, 348, 378, 391, 417, 451, 474, 541, 554, 566, 604, 632, 635, 694, 704], "q = (1/2, 1/2, 0)": [135, 146, 157, 176, 185, 202, 207, 220, 245, 259, 303, 321, 333, 355, 376, 396, 415, 446, 478, 535, 546, 577, 599, 632, 644, 694, 702]}, "dispersion_cm-1": {"(ζ, 0, 0)": {"ζ = 0": [0, 0, 0, 111, 142, 163, 176, 197, 230, 240, 250, 266, 315, 323, 328, 393, 461, 471, 487, 499, 520, 524, 568, 639, 654, 723, 750], "ζ = 1/2*": [70, 75, 113, 125, 142, 152, 174, 199, 231, 236, 258, 266, 287, 312, 342, 392, 429, 460, 496, 497, 520, 539, 569, 604, 671, 719, 761], "ζ = 1": [93, 102, 120, 124, 127, 163, 181, 199, 220, 255, 263, 269, 276, 330, 347, 356, 411, 462, 482, 497, 520, 551, 568, 580, 678, 718, 767]}, "(0, ζ, 0)": {"ζ = 0": [0, 0, 0, 121, 139, 165, 176, 194, 228, 242, 247, 254, 307, 321, 327, 358, 471, 483, 484, 502, 503, 554, 577, 645, 668, 694, 750], "ζ = 1/2*": [140, 150, 172, 184, 188, 194, 204, 235, 241, 254, 287, 310, 327, 365, 382, 395, 412, 451, 475, 537, 551, 570, 600, 636, 639, 691, 705], "ζ = 1": [93, 102, 120, 124, 127, 163, 181, 199, 220, 255, 263, 269, 276, 330, 347, 356, 411, 462, 482, 497, 520, 551, 568, 580, 678, 718, 767]}, "(0, 0, ζ)": {"ζ = 0": [0, 0, 0, 111, 133, 163, 178, 194, 229, 240, 250, 259, 309, 326, 346, 370, 461, 473, 485, 499, 520, 528, 568, 619, 662, 737, 750], "ζ = 1/4*": [50, 63, 99, 111, 142, 152, 172, 201, 234, 240, 251, 259, 290, 321, 344, 382, 443, 462, 497, 498, 520, 533, 568, 618, 663, 739, 750], "ζ = 1/2": [79, 108, 110, 126, 137, 146, 186, 196, 237, 240, 252, 259, 276, 311, 350, 389, 423, 462, 496, 497, 520, 540, 567, 617, 665, 741, 749]}}, "density_of_states": {"bin_width_cm-1": 40, "percent_of_modes": [0, 1, 4, 10, 10, 8, 8, 6, 8, 5, 3, 5, 5, 6, 6, 4, 3, 4, 3, 0]}, "mean_frequency_cm-1": 370, "mean_frequency_by_element_cm-1": {"Ca": 186, "Mg": 344, "Ga": 231, "N": 498}, "debye_temperature_of_the_mean_frequency_K": 710, "widest_gap_cm-1": 0, "zero_point_energy_meV_per_atom": 68.8, "vibrational_free_energy_meV_per_atom": {"50 K": 69, "100 K": 68, "200 K": 60, "298 K": 45, "600 K": -36, "1000 K": -198}, "vibrational_entropy_J_per_K_mol_atoms": {"50 K": 0.7, "100 K": 3.6, "200 K": 11.1, "298 K": 17.8, "600 K": 32.7, "1000 K": 44.8}, "isochoric_heat_capacity_J_per_K_mol_atoms": {"50 K": 2.0, "100 K": 7.0, "200 K": 14.7, "298 K": 18.8, "600 K": 23.1, "1000 K": 24.2}, "isochoric_specific_heat_at_298_K_J_per_g_K": 0.596, "mean_on_site_force_constant_N_per_m": {"Ca": 95, "Mg": 195, "Ga": 279, "N": 228}, "rms_displacement_along_one_axis_at_298_K_Å": {"Ca": 0.089, "Mg": 0.074, "Ga": 0.064, "N": 0.075}, "rms_displacement_along_one_axis_at_0_K_Å": {"Ca": 0.051, "Mg": 0.049, "Ga": 0.036, "N": 0.054}, "rms_displacement_by_axis_at_298_K_Å": {"Ca": {"a": 0.085, "b": 0.092, "c": 0.079}, "Mg": {"a": 0.076, "b": 0.07, "c": 0.075}, "Ga": {"a": 0.065, "b": 0.064, "c": 0.061}, "N": {"a": 0.077, "b": 0.071, "c": 0.072}}}, "ground_state": {"method": "r²SCAN", "program": "dft", "energy_above_hull_meV_per_atom": 14, "magnetic_order": "none"}, "notes_on_the_results": {"notes": ["The zone's boundary is listed only where a wave doubles the cell. The softest mode there has 61% of its kinetic energy on Ca and 23% on Ga, and moves the atoms mostly along b. Ca moves furthest.", "The spectrum has no gap wider than 6 cm⁻¹."]}, "run_times": {"this_property": ["r²SCAN single point, 37 runs (9 atoms, 192 k-points): 15 to 29 s each on 4 vCPUs (AMD EPYC), summing to 12 min.", "r²SCAN single point, 108 runs (18 atoms, 96 k-points): 9 to 17 s each on 16 vCPUs (AMD EPYC), summing to 21 min.", "r²SCAN DFPT permittivity and Born charges with their ground state (9 atoms, 160 k-points, further k-points of its own for the field's response): 21 s on 16 vCPUs (AMD EPYC).", "phonopy, phonon spectrum and thermal properties from given force constants (9 atoms): 5 s on 4 vCPUs (AMD EPYC).", "phonopy, phonon density of states from given force constants (9 atoms): 4 s on 4 vCPUs (AMD EPYC).", "phonopy, phonon dispersion from given force constants (9 atoms): 2 s on 4 vCPUs (AMD EPYC).", "Together these used 6.4 vCPU-hours."]}}